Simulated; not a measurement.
{"formula": "SnPO4", "space_group": "C2/m", "property": "lattice thermal conductivity", "of": {"temperature_K": 300}, "method": {"name": "harmonic phonons by finite displacements in r²SCAN", "program": "Our DFT code for the forces and phonopy 4.13 for the interpolation, with our own scripts for the force constants and sums", "known_error": "In our tests of r²SCAN, 11 of 136 crystals with a measured structure had an imaginary mode, and in 7 crystals whose lowest mode was at 20i to 73i cm⁻¹, VASP's lay within 9 cm⁻¹ of it."}, "notes": ["Wavevectors q are in the reciprocal axes of the conventional cell.", "The values leave out spin–orbit coupling.", "The remaining notes are on the crystal's structure and ground state.", "The gap in r²SCAN is typically 20 to 30% too narrow, by our tests."], "structure": {"cell": {"a": 8.092, "b": 5.29, "c": 7.502, "beta": 91.69}, "sites": [["Sn", "2a", 0, 0, 0], ["Sn", "2c", 0, 0, 0.5], ["P", "4i", 0.362, 0, 0.2181], ["O", "4i", 0.2435, 0, 0.0554], ["O", "4i", 0.2872, 0, 0.3994], ["O", "8j", 0.0261, 0.2605, 0.7983]], "relaxed_in": "r²SCAN", "starting_structure": "a calculated one from the Open Quantum Materials Database"}, "values": {"conductivity_W_per_m_K": null}, "ground_state": {"method": "r²SCAN", "program": "our DFT code", "energy_above_hull_meV_per_atom": 47, "magnetic_order": "none"}, "notes_on_the_results": {"notes": ["No conductivity was calculated, since the Boltzmann equation needs every phonon to be real.", "There are imaginary modes at 9 of the 9 wavevectors that were calculated. The lowest calculated mode is 78i cm⁻¹ at q = (1/2, 1/2, 0). It has 71% of its kinetic energy on Sn and 25% on O. Sn moves furthest. So the crystal would distort at 0 K, unless zero-point motion prevents it. Heat can make such a structure stable, which harmonic phonons can't show.", "The remaining notes are on the crystal's structure and ground state.", "The crystal lies 47 meV per atom above another structure of this formula, one built by analogy with a form of PbSnP₂O₈, in space group P2_1/c."]}, "run_times": {"this_property": ["Our DFT code, r²SCAN single point, 27 runs (12 atoms, 96 k-points): 7 to 29 s each on 4 vCPUs, summing to 7.3 min.", "Our DFT code, r²SCAN single point, 115 runs: from 5 s (24 atoms, 48 k-points) to 35 s (48 atoms, 24 k-points) on 16 vCPUs, summing to 23 min.", "Our DFT code, r²SCAN DFPT permittivity and Born charges with their ground state (12 atoms, 63 k-points, further k-points of its own for the field's response): 7 s on 16 vCPUs (AMD EPYC).", "phonopy, phonon spectrum and thermal properties from given force constants (12 atoms): 9 s on 4 vCPUs (Intel Xeon).", "phonopy, phonon density of states from given force constants (12 atoms): 4 s on 4 vCPUs (Intel Xeon).", "Together these used 6.6 vCPU-hours."]}}